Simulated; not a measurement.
{"fragment": "Rh(CH2CCH2)", "formula": "RhC3H4", "face": "MnP-type RhSi(011)", "about": "Part of a network of reactions for the thermal atomic layer deposition of RhSi on itself. The slab was cut from the crystal at rev-vdW-DF2's lattice (a = 5.570, b = 3.107, c = 6.393 Å), and is 7.0 Å thick, with its lowest 50% of atoms held and Si outermost. In rev-vdW-DF2 it had the lowest surface energy of 38 endings of 9 low-index faces that aren't polar, each in its smallest cell, at chemical potentials midway between those of the film's equilibria with its two neighbouring solids. In rev-vdW-DF2's tests of this slab with Cl, CO and an adatom, a finer k-mesh than the energies' moved an energy of adsorption by up to 0.02 eV (1.2%), and more held layers by 0.05 eV (3.8%), where the percentages are of those energies' mean size. The film is taken to be this form of the crystal, though it may grow in another, or be amorphous.", "method": "Plane-wave PAW DFT. rev-vdW-DF2 made the structures and vibrations, from starts that learned potentials proposed, and r²SCAN+rVV10, optB88-vdW and RPBE are single points on those structures. optB88-vdW is close kin to rev-vdW-DF2, so their agreement shows little, and RPBE has no dispersion, so it binds large fragments too weakly. A star marks what is adsorbed. Each fragment is alone in its cell on a clean face, where a film that grows is crowded and rough. Energies are electronic, with no zero-point energy unless they say so. The slab is Rh48Si48, with its lowest 48 atoms held, in a cell of 1.58 nm² by 22.5 Å, with a dipole correction. Its k-mesh is 2×2 shifted for structures and 2×2 shifted for energies, which are extrapolated from a Gaussian smearing of 0.2 eV. Each energy had a search for lower electronic states. rev-vdW-DF2's also tested for a magnet, and the other methods have spin only where it found one. Free molecules and solids were relaxed in rev-vdW-DF2 too, in cells and meshes of their own, and each method has one cutoff for them and the slab. Atoms count as bonded within 1.22 times the sum of their covalent radii plus 0.1 Å, and hollows of different stacking aren't told apart. Wavenumbers are with the slab held still, so by the reduced mass the stretch of a bond to one of its atoms is too low, by up to about half where that atom is much the lighter.", "search": "The learned potential PET-MAD relaxed 112 starts, which were made by docking it at random sites. It then tried 64 changes to the lowest. Another learned potential relaxed 144 more starts. DFT relaxed 4 of the proposed structures.", "known_errors": ["Against 9 binding energies of H, O and small molecules on Ru, Rh and Ir, derived from measurements, the mean absolute error was 0.33 eV (29% of the mean size) in rev-vdW-DF2, 0.49 (43%) in r²SCAN+rVV10, 0.33 (29%) in optB88-vdW and 0.29 (25%) in RPBE. In rev-vdW-DF2, all of them were too strong. RPBE's error is mostly that of NH₃ and two alkanes, which it binds too weakly or not at all. In rev-vdW-DF2, 7 differences between them of over 0.2 eV (0.61 on average) were 25% off, and 100% had the right sign. So rev-vdW-DF2 missed our pass mark (0.2 eV and 25%, with differences under 50% off and 85% right in sign). Trends between faces are barely tested. No measured case had a halogen, a precursor or a large ligand, or was on Mo or a compound.", "In all 26 whole reactions that were checked against tabulated enthalpies (of metal halides, carbonyls and RuO₄), all four methods put the way from the gaseous precursor to the film too far uphill, by a mean 1.6 to 1.9 eV a molecule (47% to 57% of the mean size). Their spread doesn't show this error, and how it's shared among the steps is unknown.", "A random 75 early fragments were searched again, about three times as hard and from another seed. In rev-vdW-DF2 that found a state over 0.1 eV lower (3% of a mean formation energy) in 6 of them, by at most 0.8 eV. The larger ones among them had had about 50 to 65 starts on PET-MAD, where later ones have 112."], "formation_energy_eV": {"reaction": "Rh(solid) + 3 CH4(g) → Rh(CH2CCH2)* + 4 H2(g)", "rev-vdW-DF2": 3.05, "r²SCAN+rVV10": 3.32, "optB88-vdW": 3.02, "RPBE": 3.97, "range": "0.95 eV, 28% of their mean size (0.30 eV without RPBE)", "signs": "agree"}, "in_rev-vdW-DF2": {"bonded": "Rh to 4 Rh and 2 Si; C to 1 Si; C to 1 Rh and 1 Si", "bonds_to_the_slab_Å": {"Rh1–Si(s)": [2.24, 2.37], "Rh1–Rh(s)": [2.71, 2.82, 2.83, 2.95], "C2–Si(s)": [1.93], "C5–Si(s)": [1.92], "C5–Rh(s)": [2.26]}, "own_bonds_Å": {"C2–H3": 1.1, "C2–H4": 1.1, "C2–C5": 1.53, "Rh1–C6": 2.15, "C5–C6": 1.45, "C6–H7": 1.1, "C6–H8": 1.11}, "bader_charge_e": -1.79, "bader_charges_e": {"Rh1": -0.46, "C2": -0.6, "H3": 0.02, "H4": 0.03, "C5": -0.69, "C6": -0.14, "H7": 0.03, "H8": 0.01}, "work_function_eV": {"clean": 4.84, "with_it": 4.64}, "d_band_centre_of_the_bonded_atoms_when_clean_eV": -2.06, "largest_move_of_a_slab_atom_Å": 0.31, "poses_and_their_eV_above_it_on_the_structures_mesh": [["Rh to 4 Rh and 2 Si; C to 1 Si; C to 1 Rh and 1 Si", 0.0], ["Rh to 4 Rh and 2 Si; C to 1 Si (×2); C to 1 Rh", 0.1], ["Rh to 4 Rh and 2 Si; C to 1 Si; C to 1 Rh", 0.12], ["Rh to 4 Rh and 2 Si; C to 1 Rh (×2); C to 1 Si", 0.38]], "structure_Å": "Rh1 0.00 0.00 0.89; C2 3.23 -1.00 1.92; H3 2.56 -1.31 2.74; H4 4.28 -1.11 2.25; C5 2.90 0.42 1.44; C6 1.64 0.97 1.90; H7 1.51 2.05 1.78; H8 1.30 0.60 2.89; Si(s) -0.08 -0.21 -1.47; Rh(s) 0.15 2.21 -0.87; Rh(s) 0.69 -2.39 -0.70; Rh(s) -2.00 -1.37 -0.55; Rh(s) 2.19 0.14 -0.69; Si(s) -1.86 1.06 0.22; Si(s) 2.98 -1.94 0.26; Si(s) 4.17 1.26 0.26"}, "run_times": ["a search for a fragment's poses with the learned potential PET-MAD (104 atoms): 776 s on 16 vCPUs (AMD EPYC).", "relaxations with a learned potential, and not DFT (104 atoms): 44 s on one shared H100.", "rev-vdW-DF2 relaxation of a slab, 5 runs (96 to 104 atoms): 34 to 172 s each on 16 vCPUs (AMD EPYC).", "rev-vdW-DF2 single point on a slab, with a search for lower electronic states, 3 runs (96 to 104 atoms): 20 to 231 s each on 16 vCPUs (AMD EPYC).", "r²SCAN+rVV10 single point on a slab, with a search for lower electronic states, 2 runs (96 to 104 atoms): 98 to 209 s each on 16 vCPUs (AMD EPYC).", "optB88-vdW single point on a slab, with a search for lower electronic states, 2 runs (96 to 104 atoms): 34 to 36 s each on 16 vCPUs (AMD EPYC).", "RPBE single point on a slab, with a search for lower electronic states, 2 runs (96 to 104 atoms): 19 to 43 s each on 16 vCPUs (AMD EPYC).", "rev-vdW-DF2 force constants of an adsorbate by finite differences in the DFT code, 2 runs (104 atoms): 387 to 473 s each on 16 vCPUs (AMD EPYC)."]}